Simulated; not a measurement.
{"formula": "BaRuZnP", "space_group": "P4/nmm", "property": "orbital make-up of the electronic states", "method": {"name": "r²SCAN, with Löwdin's projections of the states", "program": "our DFT code", "known_error": "In our tests on 61 crystals, our DFT code and VASP agreed within 0.05 eV on a centre and 1 point on a share nine times in ten, but another choice of orbitals often changes a share by 10 to 60% of itself, and typically moves a centre by 0.1 eV, or by 0.3 for an early metal's d and 0.7 for a metal's p."}, "notes": ["Our DFT code projects the states on free atoms' orbitals, made orthogonal by Löwdin's method, and our own script averages over energy, so counts and shares are approximate.", "A shell's centre is the mean energy of the middle 80% of its filled states, over all its element's atoms, and its marks are the means around their 10% and 90% points. Its count includes its share of the bonds, so a formally empty shell has one too.", "In our tests against measurement (in arXiv:1505.05245 and arXiv:2007.11150), r²SCAN put the d states of Zn and Cd 1.6 to 3.2 eV too high.", "Energies are from the Fermi level, and states are counted down to −12 eV, or −17 for Ba 5p, Zn 3d and P 3p. A shell may have gaps between its marks, so its centre is a mean and needn't be a level. Weight in a distant band can pull a mark far out, and the centre too.", "Densities of states are of both spins, and are converged to about 5%, except beside narrow peaks and in dips. Those at the Fermi level are averaged over about 0.1 eV, so beside a steep edge they take in its tail.", "The rest of the states lies in shells that aren't named, such as most elements' outer s, or in no orbital, as between the atoms. Most metals' empty p shells aren't projected on, so their neighbours' counts and shares take in part of that weight.", "The empty d shell of Ba is projected on for the shares, and not for the counts.", "The d shell of Ba is wide enough to take in part of the neighbours' states, so its weight at the Fermi level can be too high.", "These states are calculated without spin–orbit coupling, which would split Ba 5p."], "structure": {"origin_choice": 2, "cell": {"a": 4.005, "c": 11.932}, "sites": [["Ba", "2c", 0.25, 0.25, 0.2459], ["Ru", "2a", 0.75, 0.25, 0], ["Zn", "2b", 0.75, 0.25, 0.5], ["P", "2c", 0.25, 0.25, 0.9021]], "relaxed_in": "r²SCAN", "starting_structure": "a calculated one from the Alexandria database"}, "values": {"filled_shells": {"Ba 5p": {"electrons_per_atom": 6.0, "centre_eV": -14.11, "lower_mark_eV": -14.5, "upper_mark_eV": -13.5}, "Ru 4d": {"electrons_per_atom": 7.6, "centre_eV": -2.87, "lower_mark_eV": -6.0, "upper_mark_eV": -0.8}, "Zn 3d": {"electrons_per_atom": 10.0, "centre_eV": -7.2, "lower_mark_eV": -7.5, "upper_mark_eV": -7.0}, "P 3p": {"electrons_per_atom": 3.8, "centre_eV": -4.26, "lower_mark_eV": -5.9, "upper_mark_eV": -1.5}}, "states_at_the_fermi_level_per_eV_per_atom": 0.45, "mean_states_per_eV_per_atom_in_ranges_from_the_fermi_level": {"−1.5 to 0 eV": 0.65, "−0.3 to 0 eV": 0.46, "0 to 0.3 eV": 0.39, "0 to 1.5 eV": 0.48}, "shares_at_the_fermi_level_percent": {"Ba 5d": 36, "Ru 4d": 27, "P 3p": 8, "the rest": 29}, "states_at_the_fermi_level_per_eV_per_atom_of_its_element": {"Ba 5d": 0.63, "Ru 4d": 0.48, "Zn 3d": 0.005, "P 3p": 0.15}}, "ground_state": {"method": "r²SCAN", "program": "our DFT code", "energy_above_hull_meV_per_atom": 102, "magnetic_order": "none"}, "notes_on_the_results": {"notes": ["Within 1.5 eV of the Fermi level the density of states, per eV and atom and averaged over about 0.1 eV, is highest (0.90) at −1.45 eV. It stays above half of that from −2.23 to −0.03 eV, which reaches beyond those 1.5 eV. Within 1.5 eV of the Fermi level it is lowest (0.33) at +0.40 eV."]}, "run_times": {"this_property": ["Our DFT code, r²SCAN single point with density of states, 2 runs (8 atoms, 243 k-points, 1,536-point k-mesh for the density of states): 13 to 17 s each on 16 vCPUs.", "Of these, the runs added for the analysis of the shells (methods run: r²SCAN) used 4.5 vCPU-minutes.", "Of these, the runs added for the analysis of the Fermi level (methods run: r²SCAN) used 3.5 vCPU-minutes.", "A calculation may also rest on runs that weren't added for it."]}}